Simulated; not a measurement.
{"formula": "K2NaMnF6", "space_group": "I4/mmm", "property": "dielectric response", "method": {"name": "r²SCAN+U (U = 1.7 eV on Mn) finite displacements for the vibrations and the Born charges, by forces and Berry phases, and HSE06 perturbation theory for the electronic permittivity, at 0 K, in its magnetic order", "program": "dft", "known_error": "In our tests of this method on magnetic insulators in which HSE06 gave a value, most of them with a U, the electronic permittivity was typically 5% from the measured one (12 crystals, whose mean errors reached 10%), and the static one typically 7% (15, many measured at room temperature, whose mean errors reached 21%)."}, "notes": ["Perturbation theory here doesn't take r²SCAN with spin, so the electronic permittivity is HSE06's, on the same structure.", "The indices and the reflectance, at normal incidence, hold well below the gap and above the vibrations, and the polarisability is by Clausius and Mossotti's relation. A single permittivity is a mean over directions, and the single index and the reflectance follow from the mean electronic permittivity. The principal indices are listed lowest first, and the birefringence is their spread.", "Tensors have x along a and y in the plane of a and b, and a Born tensor is that of the atom at its site's listed position, with a row for each direction of the field. An element's sites are numbered in the structure's order.", "The listed frequencies are harmonic, at Γ and transverse, with each degenerate set given once, and a negative one is imaginary. Stability away from Γ wasn't calculated.", "The remaining notes are on the crystal's structure and ground state.", "In our tests on five chlorides and bromides, the gap in r²SCAN with a U was up to 1.5 eV too narrow. We have tested no fluoride, whose gap may be several eV too narrow.", "r²SCAN+U can choose the wrong magnetic order, or give one to a crystal that really has none."], "caution": "The crystal's structure or ground state is in some doubt; see the notes after the results.", "structure": {"cell": {"a": 5.76, "c": 8.576}, "sites": [["K", "4d", 0, 0.5, 0.25], ["Na", "2a", 0, 0, 0], ["Mn", "2b", 0, 0, 0.5], ["F", "4e", 0, 0, 0.2573], ["F", "8h", 0.2712, 0.2712, 0]], "relaxed_in": "r²SCAN+U (U = 1.7 eV on Mn)", "starting_structure": "a calculated one from the Materials Project"}, "values": {"static_permittivity": null, "electronic_permittivity": 2.06, "ionic_permittivity": null, "refractive_index": 1.44, "principal_refractive_indices": [1.414, 1.446, 1.446], "birefringence": 0.033, "reflectance_below_the_gap": 0.032, "electronic_polarisability_Å3_per_formula_unit": 8.87, "static_permittivity_tensor": null, "electronic_permittivity_tensor": [[2.09, 0, 0], [0, 2.09, 0], [0, 0, 2.0]], "born_charges_e": [{"site": "K", "mean": 1.17, "tensor": [[1.18, 0, 0], [0, 1.18, 0], [0, 0, 1.15]]}, {"site": "Na", "mean": 1.16, "tensor": [[1.19, 0, 0], [0, 1.19, 0], [0, 0, 1.1]]}, {"site": "Mn", "mean": 2.81, "tensor": [[2.9, 0, 0], [0, 2.9, 0], [0, 0, 2.64]]}, {"site": "F1", "mean": -1.11, "tensor": [[-0.94, 0, 0], [0, -0.94, 0], [0, 0, -1.45]]}, {"site": "F2", "mean": -1.03, "tensor": [[-1.15, -0.44, 0], [-0.44, -1.15, 0], [0, 0, -0.78]]}], "infrared_active_frequencies_cm-1": [106, 107, 152, 234, 234, 294, 305, 394, 579], "permittivity_that_each_adds": null, "other_optical_frequencies_cm-1": [-49, -13, 106, 111, 165, 231, 276, 297, 354, 566], "highest_polar_longitudinal_frequency_cm-1": 644}, "ground_state": {"method": "r²SCAN+U", "program": "dft", "energy_above_hull_meV_per_atom": 0, "magnetic_order": "ferromagnetic", "kind_of_order_is_decided_in_this_method": false}, "notes_on_the_results": {"notes": ["The static permittivity is too unsure to count as a result. A vibration at Γ is imaginary, at 49i cm⁻¹, so in r²SCAN+U the crystal would distort, unless zero-point motion or heat holds it. The ions' response holds only at a minimum. Moving the atoms along the vibration at 49i cm⁻¹ would lower the space group to I4/m. As calculated, the static permittivity would be 7.67 in the plane of a and b and 7.55 along c, with a mean of 7.63.", "The lowest optical vibration's kinetic energy is 100% F, and the highest one's 62% F and 38% Mn.", "By site, the lowest vibration's kinetic energy is 100% F2.", "The structure's symmetry forbids piezoelectricity.", "For comparison, the crystal was relaxed again and calculated wholly in PBEsol, with a U of 3.9 eV on Mn. Its volume there is 1.4% larger. Its gap on the k-mesh is then 1.70 eV. That gives a mean electronic permittivity of 2.22 and no firm static one, with the lowest vibration at 61i cm⁻¹. That relaxation, and any run in PBEsol with phonons or Berry phases, count in this record's times, but not in its values.", "The remaining notes are on the crystal's structure and ground state.", "The magnetic order is undecided, since the lowest states are too close to rank with confidence.", "The gap depends on the order: in r²SCAN+U and on the same k-points, another state, with opposed spins and no net moment, has a gap that is 0.17 eV wider."]}, "run_times": {"this_property": ["r²SCAN+U finite-difference Γ-point phonons with their ground state (10 atoms, 5×5×5 k-mesh, spin-polarised): 69 s on 16 vCPUs (Intel Xeon).", "r²SCAN+U single point with Berry-phase polarisation, 12 runs (10 atoms, 5×5×5 k-mesh, spin-polarised): 11 to 22 s each on 4 vCPUs (AMD EPYC), summing to 3.3 min.", "r²SCAN+U single point with Berry-phase polarisation (10 atoms, 5×5×5 k-mesh, spin-polarised): 13 s on 16 vCPUs (AMD EPYC).", "HSE06 single point (10 atoms, 3×3×3 k-mesh, spin-polarised): 30 s on 16 vCPUs (AMD EPYC).", "HSE06 DFPT permittivity and Born charges with their ground state (10 atoms, 3×3×3 k-mesh, further k-points of its own for the field's response, spin-polarised): 77 s on 16 vCPUs (AMD EPYC).", "PBEsol+U single point, 5 runs (10 atoms, spin-polarised): from 7 s (75 k-points) to 13 s (7×7×7 k-mesh) on 4 vCPUs (AMD EPYC), summing to 42 s.", "PBEsol+U search for the lowest filling of the orbitals, 2 runs (10 atoms, 16 k-points, spin-polarised, light settings): 3 to 4 s each on 4 vCPUs (AMD EPYC).", "PBEsol+U relaxation (10 atoms, 75 k-points, spin-polarised, 6 steps): 12 s on 4 vCPUs (AMD EPYC).", "PBEsol+U single point with band energies, 3 runs (10 atoms, 7×7×7 k-mesh, spin-polarised): from 13 s (bands at 10 k-points) to 25 s (bands at 61 k-points) on 4 vCPUs (AMD EPYC), summing to 55 s.", "PBEsol+U DFPT Γ-point phonons, permittivity and Born charges with their ground state (10 atoms, 5×5×5 k-mesh, further k-points of its own for the field's response, spin-polarised): 33 s on 16 vCPUs (AMD EPYC).", "Together these used 80 vCPU-minutes."]}}